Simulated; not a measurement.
{"formula": "Y2Cu2Bi", "space_group": "P4/mbm", "property": "plasma frequency and Fermi velocity", "method": {"name": "r²SCAN", "program": "The DFT code and BoltzTraP2 26.3.1", "known_error": "In our tests on 28 metals, its plasma frequencies missed the measured ones by 13% in the median and were mostly too high, most of all in the magnets Fe and FeSn, at 1.7 and 2.6 times the measured."}, "notes": ["BoltzTraP2 interpolated the bands from 616 irreducible k-points. The sums over the Fermi surface are at 300 K, without spin–orbit coupling. The plasma frequency is Drude's, unscreened. All electrons are taken to have one mean free path λ, which isn't calculated. Correlations that make electrons heavier are left out."], "structure": {"cell": {"a": 7.335, "c": 4.081}, "sites": [["Y", "4g", 0.1699, 0.6699, 0], ["Cu", "4h", 0.3826, 0.8826, 0.5], ["Bi", "2b", 0, 0, 0.5]], "relaxed_in": "r²SCAN", "starting_structure": "a calculated one from the Alexandria database"}, "values": {"plasma_frequency_eV": 3.02, "rms_fermi_velocity_1e5_m_per_s": 4.24, "resistivity_times_mean_free_path_1e-16_ohm_m2": 26.7, "lowest_plasma_frequency_eV": 2.6, "highest_plasma_frequency_eV": 3.73, "resistivity_times_mean_free_path_along_best_axis_1e-16_ohm_m2": 15.5, "resistivity_times_mean_free_path_along_worst_axis_1e-16_ohm_m2": 41.9}, "ground_state": {"method": "r²SCAN", "program": "dft", "energy_above_hull_meV_per_atom": 122, "magnetic_order": "none"}, "notes_on_the_results": {"notes": ["The plasma frequency is 2.60 eV in the ab plane and 3.73 along c, with a root mean square of 3.02. On their own k-mesh, these sums have 0.43 states per eV and atom at the Fermi level.", "The resistivity times λ is 41.9 × 10⁻¹⁶ Ω m² in the ab plane and 15.5 along c, with a harmonic mean of 26.7."]}, "run_times": {"this_property": ["r²SCAN single point with band energies (10 atoms, 192 k-points, bands at 48 k-points): 15 s on 4 vCPUs (Intel Xeon).", "r²SCAN single point with band energies, 6 runs (10 atoms, 192 k-points): from 7 s (bands at 110 k-points) to 16 s (bands at 616 k-points) on 16 vCPUs (AMD EPYC), summing to 72 s.", "BoltzTraP2, band interpolation and Boltzmann transport, 4 runs (10 atoms, 7 bands): from 4 s (48 irreducible k-points) to 8 s (616 irreducible k-points) on 4 vCPUs (AMD EPYC), summing to 20 s.", "Together these used 22 vCPU-minutes."]}}